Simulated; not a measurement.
{"formula": "Ba2ZnP2", "space_group": "Cmc2_1", "property": "Raman spectrum", "method": {"name": "harmonic modes at Γ, from force constants by displacements in r²SCAN+rVV10, and Born charges and Raman tensors by perturbation theory in r²SCAN, with Placzek's formula for a powder's areas at 532 nm and 300 K, off resonance", "program": "The DFT code, with our own scripts for the modes, their symmetries and their areas", "known_error": "In our tests on 40 insulators, half of 110 measured Raman lines were met within 1.4%, and nine in ten within 7%."}, "notes": ["Strongest means of largest area. Widths aren't calculated, and a narrow line may stand taller.", "Only a few kinds of bond are examined in naming a mode's motion, so it may also stretch others.", "Stability away from Γ wasn't calculated."], "caution": "Some of these results are doubtful; see the notes after them.", "values": {"lines_allowed_by_symmetry": 27, "strongest_line_cm-1": null, "strongest_line_percent_of_area": null, "strongest_line_efficiency_1e-9_per_cm_per_sr": null, "total_efficiency_1e-9_per_cm_per_sr": null, "lines": [{"frequency_cm-1": 59, "symmetry": "A1", "area_percent_of_strongest": null, "kinetic_energy_and_motion": "Ba 80%"}, {"frequency_cm-1": 59, "symmetry": "B2", "area_percent_of_strongest": null, "kinetic_energy_and_motion": "Ba 55%, Zn 33%"}, {"frequency_cm-1": 64, "symmetry": "A2", "area_percent_of_strongest": null, "kinetic_energy_and_motion": "Ba 94%"}, {"frequency_cm-1": 69, "symmetry": "A1", "area_percent_of_strongest": null, "kinetic_energy_and_motion": "Ba 84%"}, {"frequency_cm-1": 73, "symmetry": "B1", "area_percent_of_strongest": null, "kinetic_energy_and_motion": "Ba 97%"}, {"frequency_cm-1": 76, "symmetry": "A2", "area_percent_of_strongest": null, "kinetic_energy_and_motion": "Ba 97%"}, {"frequency_cm-1": 88, "symmetry": "A1", "area_percent_of_strongest": null, "kinetic_energy_and_motion": "Ba 91%"}, {"frequency_cm-1": 99, "symmetry": "A2", "area_percent_of_strongest": null, "kinetic_energy_and_motion": "Zn 74%, P 20%"}, {"frequency_cm-1": 102, "symmetry": "B2", "area_percent_of_strongest": null, "kinetic_energy_and_motion": "Ba 66%, Zn 24%"}, {"frequency_cm-1": 102, "symmetry": "A1", "area_percent_of_strongest": null, "kinetic_energy_and_motion": "Zn 77%, Ba 18%"}, {"frequency_cm-1": 111, "symmetry": "B1", "area_percent_of_strongest": null, "kinetic_energy_and_motion": "Zn 62%, Ba 25%"}, {"frequency_cm-1": 113, "symmetry": "B2", "area_percent_of_strongest": null, "kinetic_energy_and_motion": "Ba 82%, Zn 17%"}, {"frequency_cm-1": 124, "symmetry": "B2", "area_percent_of_strongest": null, "kinetic_energy_and_motion": "Ba 63%, Zn 20%, P 17%"}, {"frequency_cm-1": 128, "symmetry": "A1", "area_percent_of_strongest": null, "kinetic_energy_and_motion": "Ba 40%, Zn 38%, P 22%"}, {"frequency_cm-1": 135, "symmetry": "B2", "area_percent_of_strongest": null, "kinetic_energy_and_motion": "Ba 55%, Zn 41%"}, {"frequency_cm-1": 179, "symmetry": "A1", "area_percent_of_strongest": null, "kinetic_energy_and_motion": "P 86%"}, {"frequency_cm-1": 181, "symmetry": "B1", "area_percent_of_strongest": null, "kinetic_energy_and_motion": "P 91%"}, {"frequency_cm-1": 189, "symmetry": "A2", "area_percent_of_strongest": null, "kinetic_energy_and_motion": "P 98%"}, {"frequency_cm-1": 196, "symmetry": "B2", "area_percent_of_strongest": null, "kinetic_energy_and_motion": "P 80%"}, {"frequency_cm-1": 209, "symmetry": "B2", "area_percent_of_strongest": null, "kinetic_energy_and_motion": "P 94%"}, {"frequency_cm-1": 222, "symmetry": "A1", "area_percent_of_strongest": null, "kinetic_energy_and_motion": "P 86%"}, {"frequency_cm-1": 242, "symmetry": "B1", "area_percent_of_strongest": null, "kinetic_energy_and_motion": "P 79%, Zn 20%; stretches Zn–P"}, {"frequency_cm-1": 242, "symmetry": "A2", "area_percent_of_strongest": null, "kinetic_energy_and_motion": "P 78%, Zn 21%; stretches Zn–P"}, {"frequency_cm-1": 243, "symmetry": "A1", "area_percent_of_strongest": null, "kinetic_energy_and_motion": "P 89%"}, {"frequency_cm-1": 249, "symmetry": "B2", "area_percent_of_strongest": null, "kinetic_energy_and_motion": "P 77%, Zn 21%"}, {"frequency_cm-1": 276, "symmetry": "A1", "area_percent_of_strongest": null, "kinetic_energy_and_motion": "P 80%, Zn 18%; stretches Zn–P"}, {"frequency_cm-1": 286, "symmetry": "B2", "area_percent_of_strongest": null, "kinetic_energy_and_motion": "P 90%; stretches Zn–P"}], "optical_modes_by_where_symmetry_allows_them": {"Raman": "5A2", "Raman and infrared": "9A1 + 4B1 + 9B2"}, "mean_electronic_permittivity": 8.76}, "structure": {"cell": {"a": 4.266, "b": 17.926, "c": 7.732}, "sites": [["Ba", "4a", 0, 0.0306, 0], ["Ba", "4a", 0, 0.2094, 0.3133], ["Zn", "4a", 0, 0.3827, 0.0971], ["P", "4a", 0, 0.1599, 0.7154], ["P", "4a", 0, 0.4253, 0.8046]], "relaxed_in": "r²SCAN+rVV10", "starting_structure": "a calculated one from the Open Quantum Materials Database"}, "ground_state": {"method": "r²SCAN+rVV10", "program": "dft", "energy_above_hull_meV_per_atom": 31, "magnetic_order": "none"}, "notes_on_the_results": {"notes": ["In r²SCAN+rVV10 the crystal has almost no gap, so any laser would be in resonance. So the lines' areas are unsettled, and nothing that rests on them counts as a value.", "By the unsettled areas, the line of largest area, at 102 cm⁻¹ and of symmetry A1, has an efficiency of 1760 × 10⁻⁹ per cm and steradian, and 19% of the area of all the transverse lines. Together, they have 9126 × 10⁻⁹ per cm and steradian.", "The line at 88 cm⁻¹ is 88% as strong as the strongest, so a small error could make them change places.", "In the vibration at 102 cm⁻¹, with the largest move of an atom taken as 0.1 Å, the first-order changes of length include 0.00 to +0.02 Å for Zn–P (2.39 to 2.44 Å long, and changing most at 2.39) and −0.05 to +0.03 Å for Ba–P (3.20 to 3.80 Å long, and changing most at 3.80).", "For the three strongest lines by the unsettled areas, the sites with at least 15% of the kinetic energy are: Zn (77%) in the A1 line at 102 cm⁻¹; Ba1 (58%) and Ba2 (34%) in the A1 line at 88 cm⁻¹; Ba1 (63%) and Ba2 (21%) in the A1 line at 69 cm⁻¹. An element's sites are numbered in the structure's order.", "With a least direct gap of only 0.74 eV in r²SCAN+rVV10, the Raman strengths are rough, and in our test a gap of 1.2 eV gave ZnO the wrong strongest line. They grow fast as a gap narrows, so any error in the gap shows in them, and a laser of 2.33 eV that is near the real gap, or above it, gives other strengths, by resonance.", "Polar modes are given at their transverse frequencies, with only the Raman area that is scattered within about 15 cm⁻¹ of those. Their longitudinal and oblique waves scatter at other frequencies, up to 308 cm⁻¹, and are left out of the lines, the total and the shares.", "The remaining notes are on the crystal's structure and ground state.", "The crystal lies 31 meV per atom above another structure of this formula, one built by analogy with a form of Ba₂ZnAs₂, in space group Ibam.", "In r²SCAN+rVV10, a gap as narrow as this crystal's is often half the real one, or less."]}, "run_times": {"this_property": ["r²SCAN+rVV10 finite-difference Γ-point phonons with their ground state (10 atoms, 160 k-points): 3.2 min on 16 vCPUs (Intel Xeon).", "r²SCAN DFPT permittivity and Born charges with their ground state (10 atoms, 160 k-points, 1,080-point k-mesh for the density and further k-points of its own for the field's response): 3.0 min on 16 vCPUs (Intel Xeon).", "r²SCAN DFPT Raman tensors and χ⁽²⁾ with their ground state (10 atoms, 36 k-points, 864-point k-mesh for the density and further k-points of its own for the field's response): 15 min on 16 vCPUs (Intel Xeon).", "Together these used 5.6 vCPU-hours."]}}